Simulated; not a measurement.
{"formula": "CuAu6Al", "space_group": "Cmmm", "property": "plasma frequency and Fermi velocity", "method": {"name": "r²SCAN", "program": "The DFT code and BoltzTraP2 26.3.1", "known_error": "In our tests on 28 metals, its plasma frequencies missed the measured ones by 13% in the median and were mostly too high, most of all in the magnets Fe and FeSn, at 1.7 and 2.6 times the measured."}, "notes": ["BoltzTraP2 interpolated the bands from 1727 irreducible k-points. The sums over the Fermi surface are at 300 K, without spin–orbit coupling. The plasma frequency is Drude's, unscreened. All electrons are taken to have one mean free path λ, which isn't calculated. Correlations that make electrons heavier are left out."], "values": {"plasma_frequency_eV": 7.03, "rms_fermi_velocity_1e5_m_per_s": 10.9, "resistivity_times_mean_free_path_1e-16_ohm_m2": 11.2, "lowest_plasma_frequency_eV": 6.12, "highest_plasma_frequency_eV": 8.21, "resistivity_times_mean_free_path_along_best_axis_1e-16_ohm_m2": 8.56, "resistivity_times_mean_free_path_along_worst_axis_1e-16_ohm_m2": 13.9}, "structure": {"cell": {"a": 7.824, "b": 7.832, "c": 4.318}, "sites": [["Cu", "2a", 0, 0, 0], ["Au", "4e", 0.25, 0.25, 0], ["Au", "4h", 0.3081, 0, 0.5], ["Au", "4j", 0, 0.1904, 0.5], ["Al", "2b", 0.5, 0, 0]], "relaxed_in": "r²SCAN", "starting_structure": "a calculated one from the Alexandria database"}, "ground_state": {"method": "r²SCAN", "program": "dft", "energy_above_hull_meV_per_atom": 48, "magnetic_order": "none"}, "notes_on_the_results": {"notes": ["The plasma frequency is 8.21 eV along c, 6.57 along a and 6.12 along b, with a root mean square of 7.03. On their own k-mesh, these sums have 0.26 states per eV and atom at the Fermi level.", "The resistivity times λ is 8.56 × 10⁻¹⁶ Ω m² along c, 12.8 along a and 13.9 along b, with a harmonic mean of 11.2.", "The remaining notes are on the crystal's structure and ground state.", "The crystal lies 48 meV per atom above another structure of this formula, one built by analogy with a form of CuAu₆Ga, in space group I4/mmm."]}, "run_times": {"this_property": ["r²SCAN single point with band energies (8 atoms, 320 k-points, bands at 100 k-points): 22 s on 4 vCPUs (Intel Xeon).", "r²SCAN single point with band energies, 7 runs (8 atoms, 320 k-points): from 12 s (bands at 637 k-points) to 20 s (bands at 258 k-points) on 16 vCPUs (Intel Xeon), summing to 2.0 min.", "BoltzTraP2, band interpolation and Boltzmann transport, 4 runs (8 atoms, 5 bands): from 10 s (100 irreducible k-points) to 27 s (1,727 irreducible k-points) on 4 vCPUs (AMD EPYC), summing to 61 s.", "Together these used 38 vCPU-minutes."]}}